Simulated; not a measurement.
{"material": "amorphous SiO₂/largely crystalline HfO₂ with an oxide layer of 75% Sn and 25% Ti", "family": "dipole layers between amorphous silica and largely crystalline hafnia", "design": {"dopant": "Ti", "codopant": "Sn", "share": 75}, "added_cations_1e14_per_cm2": {"Sn": 5.44, "Ti": 1.81}, "method": "Learned potentials made this structure. NEP89 quenched the two films, and PET-MAD relaxed them, and then, with every mass set to 25 u, melted the middle of the stack at 5000 K, held it at 3200 K for 4.5 ps, cooled it to 1400 K in 9 ps and then to 100 K, and relaxed it. r²SCAN at 500 eV (PAW, Γ point, dipole correction) then relaxed it for up to 12 steps, towards 0.12 eV/Å. Atoms tagged 0 stayed where the potentials put them, and those tagged 2 moved as one body. The undoped stacks' and crystalline oxides' values were calculated beforehand in the DFT code, with the same PAW files. A threshold shift is the vacuum step of a blank, which is the same stack with a layer of HfO₂, less this stack's.", "check_against_measurements": "This method missed its check: for six elements, differences between mean shifts were 0.32 V off, where 0.25 was allowed and predicting no change gives 0.44. That supports a large change's direction, and not its size. The other quantities are unchecked. No measured shift was compared for Sn. Measured with Ti alone, in other stacks: about +0.25 V for 1 nm of its oxide (Maeng et al., Applied Physics Letters 96, 082905, 2010).", "limits": "There is no silicon channel, gate metal or fixed charge, and the layer was put at the interface by hand. The potentials have no explicit long-range electrostatics. PET-MAD's energies favour large dipoles more than r²SCAN's do, so it probably exaggerates differences between layers. The slab's free faces can set its gap. The melt's height is fixed by an assumed volume for each oxide, which the added thickness mostly repeats.", "note": "This is one small glass. Its step scatters from glass to glass by 0.6 to 1.2 V, depending on the layer, so only the mean of many is a prediction. A state's shares are as the DFT code divides it among the atoms, and another division would give other shares.", "zero_of_the_shifts": "The blank only adds HfO₂ to HfO₂, which should shift nothing, yet its vacuum step lies 0.26 ± 0.05 V from that of the stack with no layer, for an unknown cause. So the zero of these shifts is unsure by about that much, and those from the blank were mostly more negative than the measured ones. This layer's mean shift is negative from the blank and positive from the stack with no layer, so the calculation doesn't show which way it moves a threshold.", "threshold_shift_of_all_cells_V": {"mean": -0.177, "standard_error": 0.064, "cells": 120, "mean_from_the_stack_with_no_layer": 0.059}, "r2SCAN": {"vacuum_step_hafnia_less_silica_eV": -1.499, "slab_gap_eV": 2.893, "highest_filled_state_shares": {"Si": 0.0, "O": 0.96, "Hf": 0.03, "Sn": 0.01, "Ti": 0.0}, "lowest_empty_state_shares": {"Si": 0.01, "O": 0.53, "Hf": 0.13, "Sn": 0.26, "Ti": 0.06}, "threshold_shift_V": -0.128, "largest_force_left_eV_per_angstrom": 0.091, "dopants": {"Sn": {"effective_coordination_number": 5.04, "oxygen_bond_angstrom": 2.032, "share_of_its_oxygens_on_Si": 0.31, "share_of_its_oxygens_on_Hf": 0.69}, "Ti": {"effective_coordination_number": 4.47, "oxygen_bond_angstrom": 1.883, "share_of_its_oxygens_on_Si": 0.4, "share_of_its_oxygens_on_Hf": 0.6}}, "Si_O_Si_bridges": 40, "oxygens_on_one_Si": 16, "O_O_bonds": 0}, "structure_from_the_learned_potentials": {"cell_angstrom": [10.5, 10.5, 29.0], "elements": "Si Si O O Si O O Si O Si Si Si O O O O Si Si O O O O Si O O O O O Si O Si O O O O O Si O Si O Si O O O O O O O O O Si O Si Si Si Si O Si O O O O O Si Si O O O O O O Si O O O O O O Hf O O O O O Hf O O Hf O Hf O O Hf O O O Hf Hf O Hf Hf O O Hf O O O O Hf Hf O Hf Hf Hf O O O O Hf O O O O O O O Hf O Hf Hf O O Hf O O O O Hf Hf Hf O Hf O O Sn O O Sn Sn O O O Sn O O Ti Sn O O O Sn O O O O O O Ti", "tags": "100111101110010111010010101001011010100111000111111010001110000100111010112212212112222221111121121222211212222121211112221111112122212121211122111111111111111111111111", "positions_angstrom": [[7.516, 5.254, 14.153], [10.06, 7.42, 6.123], [2.42, 7.739, 7.262], [3.7, 8.023, 9.523], [1.806, 1.548, 13.108], [0.642, 3.389, 9.313], [3.79, 7.038, 14.525], [6.4, 3.985, 6.67], [4.719, 1.239, 10.312], [3.783, 8.282, 15.582], [7.991, 10.336, 11.967], [7.18, 6.887, 5.817], [9.618, 8.591, 7.175], [3.3, 1.444, 12.472], [2.889, 2.609, 8.186], [0.493, 9.457, 9.434], [3.765, 4.922, 11.296], [7.389, 4.275, 9.526], [6.654, 5.325, 5.727], [8.886, 4.739, 9.94], [2.307, 5.9, 5.466], [6.117, 7.909, 5.086], [6.746, 6.506, 11.554], [0.992, 3.598, 6.66], [5.862, 7.79, 11.155], [8.722, 7.001, 5.257], [4.222, 4.411, 9.798], [6.251, 1.048, 8.234], [8.091, 9.01, 7.54], [4.574, 4.412, 12.606], [3.432, 8.661, 8.112], [2.176, 0.631, 10.38], [5.556, 5.891, 18.345], [0.709, 1.144, 8.107], [6.507, 5.377, 10.395], [4.889, 4.062, 7.239], [9.454, 6.038, 10.765], [2.571, 5.163, 7.94], [4.986, 8.916, 5.711], [4.338, 7.766, 17.012], [1.521, 0.09, 9.014], [4.732, 9.488, 15.028], [0.806, 8.001, 5.219], [0.138, 6.085, 6.884], [6.625, 2.439, 6.088], [6.98, 0.232, 10.754], [9.23, 9.434, 11.411], [1.182, 4.64, 16.493], [6.931, 2.803, 10.022], [8.317, 6.767, 11.644], [4.256, 7.979, 11.019], [2.778, 10.134, 8.104], [9.606, 8.851, 9.952], [1.266, 2.675, 7.995], [3.678, 4.028, 8.306], [6.469, 0.862, 6.609], [3.643, 6.552, 11.523], [3.579, 0.516, 11.189], [7.806, 3.912, 13.287], [7.447, 4.266, 7.869], [7.717, 10.283, 6.553], [4.834, 8.659, 7.318], [3.55, 8.438, 5.025], [6.258, 1.329, 9.834], [1.484, 5.181, 6.714], [7.299, 7.582, 7.303], [2.339, 4.206, 11.419], [8.271, 9.284, 9.102], [8.534, 1.25, 12.483], [5.354, 0.035, 5.684], [0.05, 5.347, 11.693], [2.321, 7.546, 5.647], [9.684, 9.136, 15.513], [7.023, 1.168, 15.269], [3.647, 4.407, 23.924], [6.092, 7.902, 23.972], [10.248, 1.233, 19.219], [6.412, 6.15, 22.16], [7.529, 0.902, 22.44], [5.076, 4.221, 20.074], [3.691, 6.146, 21.964], [10.409, 7.03, 17.004], [5.678, 9.681, 18.424], [8.946, 9.649, 21.963], [7.53, 4.401, 22.446], [8.9, 7.902, 23.921], [3.646, 0.902, 23.915], [2.28, 7.899, 22.442], [6.087, 0.897, 23.965], [2.357, 3.107, 16.213], [4.985, 0.747, 20.14], [10.249, 3.415, 18.009], [9.185, 8.648, 17.335], [8.342, 0.105, 17.624], [8.894, 0.904, 23.916], [1.416, 10.489, 13.41], [1.798, 7.784, 18.231], [10.194, 6.149, 23.549], [0.491, 6.489, 19.313], [2.281, 4.401, 22.446], [4.945, 9.648, 23.543], [6.411, 2.652, 22.158], [1.166, 9.65, 22.162], [9.678, 5.179, 16.419], [5.386, 2.47, 18.283], [6.091, 4.397, 23.975], [2.758, 5.934, 18.308], [8.939, 2.655, 21.964], [4.943, 6.148, 23.551], [2.277, 0.902, 22.444], [3.69, 2.658, 21.965], [1.265, 4.572, 18.858], [7.532, 7.899, 22.445], [9.156, 2.706, 19.905], [1.162, 6.149, 22.154], [0.664, 2.298, 12.224], [3.905, 4.071, 15.712], [2.644, 7.817, 20.203], [9.455, 1.768, 16.998], [8.898, 4.407, 23.921], [3.694, 9.647, 21.959], [1.16, 2.65, 22.154], [2.454, 1.06, 20.356], [1.143, 1.06, 16.739], [8.307, 5.324, 17.913], [2.584, 4.357, 20.356], [6.522, 4.179, 18.559], [7.707, 1.161, 20.363], [10.193, 9.649, 23.551], [4.043, 6.04, 19.875], [0.842, 7.898, 23.971], [0.836, 0.902, 23.973], [4.942, 2.65, 23.55], [2.221, 8.775, 15.952], [0.841, 4.398, 23.972], [10.289, 4.355, 20.305], [3.65, 7.9, 23.914], [1.499, 0.542, 18.686], [10.192, 2.65, 23.548], [6.113, 7.785, 18.02], [9.847, 1.204, 15.069], [6.656, 0.898, 18.742], [6.416, 9.648, 22.152], [8.94, 6.152, 21.963], [3.92, 2.535, 19.885], [6.403, 5.06, 15.338], [3.901, 9.455, 11.612], [6.691, 9.753, 14.978], [4.662, 5.284, 14.383], [7.696, 4.439, 20.255], [1.952, 2.352, 14.488], [8.852, 3.35, 15.8], [8.352, 2.217, 14.146], [9.939, 7.261, 9.84], [7.232, 8.389, 16.386], [4.22, 9.5, 19.93], [9.084, 6.015, 19.767], [8.091, 7.704, 19.062], [8.842, 5.913, 14.77], [7.233, 9.479, 13.13], [0.793, 10.154, 15.199], [0.398, 9.293, 18.328], [2.984, 9.614, 18.544], [6.492, 6.165, 13.152], [5.165, 7.838, 19.965], [7.889, 2.58, 18.233], [2.516, 2.676, 18.29], [0.699, 3.73, 11.096]]}, "structure_after_r2SCAN": {"cell_angstrom": [10.5, 10.5, 29.0], "elements": "Si Si O O Si O O Si O Si Si Si O O O O Si Si O O O O Si O O O O O Si O Si O O O O O Si O Si O Si O O O O O O O O O Si O Si Si Si Si O Si O O O O O Si Si O O O O O O Si O O O O O O Hf O O O O O Hf O O Hf O Hf O O Hf O O O Hf Hf O Hf Hf O O Hf O O O O Hf Hf O Hf Hf Hf O O O O Hf O O O O O O O Hf O Hf Hf O O Hf O O O O Hf Hf Hf O Hf O O Sn O O Sn Sn O O O Sn O O Ti Sn O O O Sn O O O O O O Ti", "tags": "100111101110010111010010101001011010100111000111111010001110000100111010112212212112222221111121121222211212222121211112221111112122212121211122111111111111111111111111", "positions_angstrom": [[7.36, 5.27, 14.162], [10.06, 7.42, 6.123], [2.42, 7.739, 7.262], [3.677, 8.02, 9.523], [1.728, 1.547, 13.113], [0.611, 3.397, 9.294], [3.598, 7.045, 14.564], [6.4, 3.985, 6.67], [4.696, 1.229, 10.332], [3.607, 8.314, 15.596], [7.944, 10.344, 11.996], [7.18, 6.887, 5.817], [9.618, 8.591, 7.175], [3.233, 1.417, 12.5], [2.889, 2.609, 8.186], [0.464, 9.463, 9.444], [3.706, 4.918, 11.289], [7.373, 4.281, 9.525], [6.654, 5.325, 5.727], [8.866, 4.735, 9.975], [2.307, 5.9, 5.466], [6.117, 7.909, 5.086], [6.693, 6.512, 11.544], [0.992, 3.598, 6.66], [5.826, 7.801, 11.128], [8.722, 7.001, 5.257], [4.204, 4.406, 9.804], [6.251, 1.048, 8.234], [8.091, 9.01, 7.54], [4.466, 4.398, 12.627], [3.432, 8.661, 8.112], [2.155, 0.627, 10.375], [5.356, 5.965, 18.401], [0.709, 1.144, 8.107], [6.484, 5.394, 10.37], [4.889, 4.062, 7.239], [9.416, 6.04, 10.814], [2.571, 5.163, 7.94], [4.986, 8.916, 5.711], [4.173, 7.837, 17.037], [1.508, 0.079, 9.01], [4.572, 9.49, 15.002], [0.806, 8.001, 5.219], [0.138, 6.085, 6.884], [6.625, 2.439, 6.088], [6.973, 0.255, 10.758], [9.186, 9.447, 11.431], [1.0, 4.649, 16.488], [6.886, 2.818, 10.018], [8.263, 6.75, 11.685], [4.219, 7.982, 11.02], [2.778, 10.134, 8.104], [9.578, 8.861, 9.977], [1.266, 2.675, 7.995], [3.678, 4.028, 8.306], [6.469, 0.862, 6.609], [3.612, 6.552, 11.527], [3.543, 0.513, 11.202], [7.66, 3.917, 13.318], [7.447, 4.266, 7.869], [7.717, 10.283, 6.553], [4.834, 8.659, 7.318], [3.55, 8.438, 5.025], [6.232, 1.334, 9.835], [1.484, 5.181, 6.714], [7.299, 7.582, 7.303], [2.271, 4.223, 11.369], [8.256, 9.282, 9.104], [8.482, 1.243, 12.558], [5.354, 0.035, 5.684], [-0.004, 5.34, 11.754], [2.321, 7.546, 5.647], [9.548, 9.169, 15.551], [6.787, 1.181, 15.227], [3.461, 4.484, 23.97], [5.906, 7.978, 24.018], [10.07, 1.35, 19.193], [6.226, 6.226, 22.206], [7.343, 0.978, 22.485], [4.892, 4.285, 20.119], [3.505, 6.223, 22.009], [10.228, 7.066, 17.077], [5.493, 9.741, 18.482], [8.76, 9.726, 22.009], [7.343, 4.477, 22.492], [8.714, 7.979, 23.966], [3.46, 0.979, 23.961], [2.094, 7.975, 22.487], [5.901, 0.974, 24.01], [2.194, 3.142, 16.227], [4.804, 0.824, 20.189], [10.032, 3.542, 18.044], [9.014, 8.713, 17.371], [8.158, 0.173, 17.649], [8.708, 0.98, 23.962], [1.293, 10.506, 13.45], [1.599, 7.85, 18.268], [10.008, 6.226, 23.594], [0.312, 6.574, 19.399], [2.094, 4.478, 22.492], [4.759, 9.724, 23.589], [6.225, 2.728, 22.203], [0.98, 9.727, 22.207], [9.497, 5.217, 16.448], [5.191, 2.537, 18.325], [5.905, 4.473, 24.021], [2.555, 6.008, 18.336], [8.753, 2.732, 22.009], [4.757, 6.225, 23.597], [2.091, 0.978, 22.49], [3.504, 2.734, 22.011], [1.082, 4.635, 18.899], [7.346, 7.976, 22.491], [8.956, 2.784, 19.951], [0.975, 6.226, 22.2], [0.616, 2.286, 12.183], [3.738, 4.106, 15.707], [2.471, 7.89, 20.236], [9.287, 1.833, 17.066], [8.712, 4.484, 23.967], [3.507, 9.724, 22.005], [0.974, 2.727, 22.2], [2.26, 1.153, 20.397], [0.999, 1.127, 16.77], [8.101, 5.395, 17.943], [2.401, 4.435, 20.395], [6.327, 4.255, 18.59], [7.529, 1.231, 20.399], [10.007, 9.726, 23.596], [3.849, 6.116, 19.913], [0.656, 7.974, 24.017], [0.65, 0.978, 24.019], [4.756, 2.727, 23.596], [2.06, 8.836, 15.972], [0.655, 4.474, 24.017], [10.112, 4.424, 20.358], [3.464, 7.977, 23.96], [1.33, 0.624, 18.719], [10.005, 2.727, 23.594], [5.934, 7.854, 18.048], [9.675, 1.251, 15.14], [6.472, 0.964, 18.779], [6.23, 9.725, 22.198], [8.754, 6.228, 22.009], [3.744, 2.602, 19.932], [6.231, 5.102, 15.337], [3.856, 9.45, 11.625], [6.52, 9.765, 14.953], [4.5, 5.313, 14.38], [7.512, 4.52, 20.291], [1.829, 2.368, 14.491], [8.64, 3.383, 15.854], [8.168, 2.227, 14.196], [9.906, 7.266, 9.894], [7.056, 8.449, 16.412], [4.04, 9.559, 19.971], [8.903, 6.084, 19.796], [7.917, 7.771, 19.082], [8.676, 5.936, 14.79], [7.159, 9.47, 13.136], [0.629, 10.225, 15.23], [0.219, 9.378, 18.349], [2.804, 9.691, 18.587], [6.373, 6.177, 13.13], [4.988, 7.902, 20.01], [7.694, 2.642, 18.278], [2.322, 2.756, 18.333], [0.624, 3.733, 11.082]]}, "run_times": ["melt and quench of 2 cells with the learned potential PET-MAD, 64 runs (168 atoms): 2,033 to 5,583 s each on 4 vCPUs (AMD EPYC, Intel Xeon).", "r²SCAN relaxation, 127 runs (168 atoms): 109 to 1,089 s each on 16 vCPUs (AMD EPYC, Intel Xeon).", "HSE06 single point, 3 runs (168 atoms): 490 to 1,494 s each on 16 vCPUs (AMD EPYC, Intel Xeon)."]}